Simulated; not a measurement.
{"formula": "Zr2CuP", "space_group": "Amm2", "property": "Bader charges", "method": {"name": "r²SCAN, with Bader's analysis of the density", "program": "our DFT code", "known_error": "In our tests on over 100 crystals, our DFT code's and VASP's mean charges of an element differed by 0.01 e in the median, and by about 0.3 e at most, in perchlorates, where our DFT code's match a calculation with all the electrons."}, "notes": ["A Bader charge is not an oxidation state: in a salt it's usually smaller, and in an alloy it also counts how the atoms share the space.", "Our own script averages the atoms' charges, and gives any maximum of the density on a bond between two like atoms of a non-metal or metalloid to those atoms.", "Electrons between the atoms, as in an electride, count as an atom's unless the density has a maximum there."], "values": {"mean_charges_e": {"Zr": 1.39, "Cu": -1.1, "P": -1.68}, "mean_basin_volumes_Å3": {"Zr": 15.4, "Cu": 17.0, "P": 20.6}}, "structure": {"cell": {"a": 3.667, "b": 3.726, "c": 10.007}, "sites": [["Zr", "2a", 0, 0, 0], ["Zr", "2b", 0.5, 0, 0.2974], ["Cu", "2a", 0, 0, 0.7197], ["P", "2b", 0.5, 0, 0.5747]], "relaxed_in": "r²SCAN", "starting_structure": "a calculated one from the Alexandria database"}, "ground_state": {"method": "r²SCAN", "program": "our DFT code", "energy_above_hull_meV_per_atom": 6, "magnetic_order": "none"}, "notes_on_the_results": {"notes": ["The remaining notes are on the crystal's structure and ground state.", "Another structure of this formula, one from Alexandria in space group P2_1/m, lies 6 meV per atom below the crystal."]}, "run_times": {"this_property": ["Our DFT code, r²SCAN single point with Bader charges (4 atoms, 3,240 k-points): 46 s on 4 vCPUs (AMD EPYC)."]}}